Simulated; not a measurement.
{"material": "amorphous Hf₄₅Zr₃₇Sc₁₈ oxide", "nominal_atomic_percent": {"Hf": 15.46, "O": 65.64, "Sc": 6.19, "Zr": 12.71}, "how_its_cells_were_made": "The learned potential PET-MAD-S 1.6 cooled 6 melts of about 98 atoms (starting temperature 4200 to 4500 K) at 93 to 99 K/ps, with its pressure corrected to DFT's, to 45% of their starting temperature, and then to 300 K in a few ps. VASP, in r²SCAN+rVV10 without spin, then relaxed each glass's atoms and volume at 0 K. Springs kept the hot anions from pairing. So fast a quench leaves more disorder than a real glass has, and the composition may really crystallise or unmix.", "cell": "Number 2 of 6. One cell's values scatter about the glass's.", "atoms_in_the_cell": {"Hf": 15, "O": 65, "Sc": 6, "Zr": 13}, "structure": {"method": "A learned potential's quench, last relaxed in r²SCAN+rVV10 by our DFT code.", "cubic_cell_side_angstrom": 10.62, "positions_angstrom": {"Hf": [[9.29, 6.75, 7.56], [8.76, 5.59, 2.38], [7.04, 5.39, 9.85], [8.64, 3.78, 6.62], [6.75, 2.52, 0.83], [5.09, 0.19, 3.46], [7.04, 9.47, 8.97], [2.88, 2.06, 7.91], [4.36, 7.71, 8.55], [1.78, 5.84, 10.22], [6.33, 2.12, 8.15], [2.76, 8.31, 1.17], [8.07, 0.39, 5.58], [1.28, 5.64, 3.43], [0.73, 0.93, 5.8]], "O": [[5.07, 1.95, 4.53], [3.49, 4.62, 0.18], [1.97, 6.44, 1.69], [4.34, 9.88, 1.5], [6.52, 0.92, 9.96], [1.59, 9.77, 1.7], [5.85, 3.96, 2.15], [6.37, 10.14, 5.08], [4.87, 3.36, 7.26], [7.63, 0.35, 7.7], [10.43, 1.83, 9.76], [2.35, 6.77, 8.49], [6.52, 1.18, 2.39], [8.68, 1.7, 1.34], [8.75, 9.26, 3.98], [0.91, 7.75, 10.42], [2.53, 1.56, 10.0], [6.04, 6.32, 0.66], [0.39, 7.66, 6.93], [9.89, 2.15, 6.4], [2.66, 1.78, 5.93], [10.31, 9.8, 9.25], [5.32, 7.29, 5.3], [4.69, 4.5, 4.57], [8.93, 1.12, 3.89], [8.84, 6.49, 0.61], [5.52, 6.04, 8.44], [2.1, 3.89, 7.98], [2.82, 4.22, 2.68], [2.59, 9.66, 9.94], [3.71, 7.15, 10.48], [8.38, 7.9, 8.93], [1.29, 0.69, 7.75], [1.71, 7.31, 4.6], [1.01, 4.04, 0.19], [9.77, 10.18, 6.36], [6.45, 9.22, 2.84], [4.58, 1.0, 8.3], [8.52, 7.56, 5.9], [3.42, 6.19, 6.44], [4.62, 2.11, 0.64], [6.22, 3.57, 9.64], [3.5, 9.76, 4.15], [0.94, 2.02, 4.07], [8.22, 4.11, 0.48], [10.1, 6.78, 3.47], [7.57, 9.19, 0.47], [10.08, 5.16, 6.29], [10.54, 4.43, 2.59], [3.36, 1.63, 2.81], [0.09, 5.55, 8.83], [1.85, 4.54, 5.08], [3.16, 8.82, 7.18], [7.26, 6.56, 3.21], [7.26, 2.27, 5.98], [0.96, 1.69, 1.6], [4.26, 7.38, 2.45], [8.29, 3.75, 3.39], [5.99, 8.57, 7.63], [8.14, 5.19, 8.14], [5.26, 9.07, 9.89], [7.04, 4.76, 5.71], [0.94, 9.92, 4.61], [8.44, 2.75, 8.39], [9.87, 9.93, 1.26]], "Sc": [[5.81, 8.31, 1.2], [1.89, 0.34, 3.14], [9.91, 3.76, 9.84], [9.52, 8.3, 0.06], [9.66, 0.94, 8.19], [1.42, 8.73, 8.46]], "Zr": [[4.33, 0.37, 10.31], [2.68, 2.89, 1.01], [7.01, 8.01, 4.53], [0.8, 0.27, 0.05], [10.36, 8.32, 4.94], [9.93, 2.49, 2.77], [3.22, 3.03, 4.39], [5.18, 5.24, 6.52], [6.41, 3.42, 4.17], [3.46, 8.1, 5.33], [4.45, 5.5, 1.72], [1.5, 5.47, 6.97], [8.2, 10.4, 2.21]]}}, "density": {"method": "The volume that VASP's r²SCAN+rVV10 gave after the learned potential's quench.", "known_error": "It was 4% from the measured density (root mean square) in 45 oxide glasses and dense films.", "g_per_cm3": 7.17}, "thermal_conductivity": {"method": "Calculated by the harmonic theory of Allen and Feldman, in r²SCAN+rVV10 without spin, by our plane-wave PAW DFT code. That relaxed the cell's atoms again at its volume, to 0.003 eV/Å, and found its force constants by perturbation theory, at 500 eV and Γ. They were interpolated to 4×4×4 wavevectors, with the long-ranged forces of the Born charges. A mode's diffusivity sums its couplings to the others by the heat flux, and we gave that sum's delta function a Gaussian's standard deviation of 1.2 meV, which is four spacings of the lower half of the modes. The modes have Bose–Einstein statistics, and the structure is frozen at every temperature. Anharmonicity, the long free paths of sound waves, any electrons' heat and a film's interfaces are left out.", "known_error": "It usually reads low, and it failed its check on films. For about 55 bulk oxide glasses at room temperature, it gave a median 0.8 of the measured value, and 0.65 to 1.1 for eight in ten. About a quarter of those were measured as diffusivities, which we multiplied by our own heat capacities. For 19 oxide and nitride films the median was 0.8 too, but that range was 0.5 to 1.6, and it predicted the changes between one laboratory's films no better than assuming none. In–Zn and In–Ga–Zn oxides read 0.45 to 0.75, and no oxide of Hf or Zr could be checked. Other temperatures are nearly unchecked, and the cold values can be much lower still, as Si₃N₄'s was at 100 K.", "at_300_k_w_per_m_k": 0.933, "along_x_y_and_z_at_300_k_w_per_m_k": [0.943, 0.978, 0.879], "by_temperature_w_per_m_k": {"100 K": 0.431, "150 K": 0.621, "200 K": 0.762, "250 K": 0.862, "300 K": 0.933, "400 K": 1.02, "500 K": 1.07, "600 K": 1.1}}, "dielectric_response": {"method": "Perturbation theory in r²SCAN+rVV10 by our DFT code, on a shifted 2×2×2 mesh, with the ions' part from the harmonic modes at Γ. One soft mode can dominate that part in a cell.", "known_error": "These weren't themselves checked against measurements. In 356 oxide cells both constants were a median 2% above those of a method in VASP, whose static constant erred by about 25% against measured oxides. That one was 1.6 to 1.8 times too high for five of nine films with much La or Zr, and only 0.4 to 0.6 of the four highest measured constants, those of Nb₂O₅, SrTa₂O₆, LaLuO₃ and a bismuth borate.", "electronic_dielectric_constant": 4.59, "static_dielectric_constant": 22.7, "mean_born_charges_e": {"Hf": 4.96, "O": -2.53, "Sc": 3.82, "Zr": 5.18}}, "run_times": ["r²SCAN+rVV10 relaxation, perturbation theory with a field and Allen–Feldman sums in our DFT code (99 atoms): 646 s on 16 vCPUs (AMD EPYC)."]}